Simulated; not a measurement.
{"formula": "ScCoSn3", "space_group": "Cmmm", "property": "plasma frequency and Fermi velocity", "method": {"name": "r²SCAN", "program": "The DFT code and BoltzTraP2 26.3.1", "known_error": "In our tests on 28 metals, its plasma frequencies missed the measured ones by 13% in the median and were mostly too high, most of all in the magnets Fe and FeSn, at 1.7 and 2.6 times the measured."}, "notes": ["BoltzTraP2 interpolated the bands from 1076 irreducible k-points. The sums over the Fermi surface are at 300 K, without spin–orbit coupling. The plasma frequency is Drude's, unscreened. All electrons are taken to have one mean free path λ, which isn't calculated. Correlations that make electrons heavier are left out.", "The remaining notes are on the crystal's structure and ground state.", "r²SCAN puts the magnetic metals Cr, Fe and Co too low in energy beside many of their compounds, so one that has been made can seem unstable, most of all where that element is among its competing phases. r²SCAN puts grey tin, the reference for Sn, about 0.1 eV per atom too far below white tin, the metal (against the real difference in Mehl et al., arXiv:2010.07168). So a metal's formation energy can be about 0.1 eV too high for each Sn atom, as our fit to measured intermetallics also finds, with a wide scatter. That changes its energy above the hull only where elemental Sn is a competing phase."], "values": {"plasma_frequency_eV": 3.31, "rms_fermi_velocity_1e5_m_per_s": 4.37, "resistivity_times_mean_free_path_1e-16_ohm_m2": 21.1, "lowest_plasma_frequency_eV": 1.89, "highest_plasma_frequency_eV": 3.99, "resistivity_times_mean_free_path_along_best_axis_1e-16_ohm_m2": 14.6, "resistivity_times_mean_free_path_along_worst_axis_1e-16_ohm_m2": 61.0}, "structure": {"cell": {"a": 4.353, "b": 23.763, "c": 4.279}, "sites": [["Sc", "4i", 0, 0.1626, 0], ["Co", "4j", 0, 0.387, 0.5], ["Sn", "4i", 0, 0.4396, 0], ["Sn", "4j", 0, 0.0613, 0.5], ["Sn", "4j", 0, 0.2872, 0.5]], "relaxed_in": "r²SCAN", "starting_structure": "a guess, made by putting other elements into a known structure and scaling its cell"}, "ground_state": {"method": "r²SCAN", "program": "dft", "energy_above_hull_meV_per_atom": 142, "magnetic_order": "none"}, "notes_on_the_results": {"notes": ["The plasma frequency is 3.99 eV along c, 3.67 along a and 1.89 along b, with a root mean square of 3.31. On their own k-mesh, these sums have 0.49 states per eV and atom at the Fermi level.", "The resistivity times λ is 14.6 × 10⁻¹⁶ Ω m² along c, 17.4 along a and 61.0 along b, with a harmonic mean of 21.1."]}, "run_times": {"this_property": ["r²SCAN single point with band energies, 7 runs (10 atoms, 243 k-points): from 11 s (bands at 75 k-points) to 31 s (bands at 1,076 k-points) on 16 vCPUs (AMD EPYC), summing to 2.6 min.", "BoltzTraP2, band interpolation and Boltzmann transport, 4 runs (10 atoms, 6 bands): from 4 s (440 irreducible k-points) to 10 s (1,076 irreducible k-points) on 4 vCPUs (AMD EPYC), summing to 24 s.", "Together these used 43 vCPU-minutes."]}}